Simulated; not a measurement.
{"material": "amorphous As₁₆Te₅₈Se₂₆", "nominal_atomic_percent": {"As": 16.0, "Se": 26.0, "Te": 58.0}, "how_its_cells_were_made": "A learned potential (a NEP) cooled 6 melts of about 100 atoms (starting temperature 1200 K) at 0.7 K/ps, under 0.3 GPa, and another, PET-MAD, annealed them. VASP, in r²SCAN+rVV10 without spin, then relaxed each glass's atoms and volume at 0 K. The melts were cooled under a load, which was chosen to bring six trial glasses near their measured densities. So fast a quench leaves more disorder than a real glass has, and the composition may really crystallise or unmix.", "cell": "Number 6 of 6. One cell's values scatter about the glass's.", "atoms_in_the_cell": {"As": 16, "Se": 26, "Te": 58}, "structure": {"method": "A learned potential's quench, last relaxed in r²SCAN+rVV10 by our DFT code.", "cubic_cell_side_angstrom": 14.993, "positions_angstrom": {"As": [[6.32, 11.81, 9.46], [2.08, 2.06, 0.38], [10.17, 12.45, 8.43], [3.5, 4.86, 1.99], [4.05, 9.13, 6.94], [11.94, 11.41, 3.88], [3.92, 6.79, 9.9], [0.61, 0.62, 5.69], [2.41, 13.28, 11.65], [7.38, 6.87, 11.45], [0.15, 6.58, 2.64], [9.08, 9.62, 10.27], [7.72, 2.96, 10.42], [0.53, 13.84, 8.57], [8.73, 10.09, 0.36], [2.93, 1.45, 8.91]], "Se": [[12.27, 13.14, 9.66], [9.86, 12.09, 14.84], [3.86, 6.79, 7.46], [6.84, 9.39, 9.25], [9.9, 10.11, 4.4], [0.85, 14.89, 10.73], [0.72, 12.38, 13.28], [5.91, 12.29, 7.2], [12.41, 12.1, 6.08], [14.0, 1.43, 3.99], [3.83, 2.86, 7.09], [7.23, 14.33, 4.15], [3.33, 8.81, 4.71], [10.4, 10.05, 8.31], [2.78, 11.78, 9.88], [1.11, 4.42, 2.39], [9.58, 7.25, 10.43], [6.68, 5.12, 10.0], [8.5, 12.75, 10.17], [9.83, 1.13, 0.03], [2.66, 14.48, 7.52], [3.09, 0.26, 14.14], [14.16, 0.65, 7.65], [4.43, 5.3, 4.25], [4.0, 2.49, 1.96], [9.7, 4.61, 1.3]], "Te": [[13.79, 10.56, 0.11], [12.2, 3.48, 6.27], [5.4, 0.69, 5.37], [3.26, 12.01, 4.41], [11.41, 7.42, 13.95], [7.48, 6.63, 6.31], [6.09, 1.63, 11.97], [1.81, 8.27, 10.51], [10.96, 14.72, 5.39], [3.98, 7.24, 13.33], [0.78, 6.65, 5.31], [7.39, 1.51, 0.72], [13.31, 0.05, 0.2], [0.2, 14.81, 2.21], [13.28, 5.43, 11.28], [3.68, 9.84, 11.82], [1.96, 7.85, 1.22], [6.07, 7.18, 0.1], [3.38, 14.71, 3.69], [3.44, 3.74, 13.86], [10.89, 13.62, 2.82], [10.18, 6.77, 6.9], [8.17, 2.45, 7.05], [1.33, 4.57, 12.28], [11.57, 13.51, 12.02], [11.32, 3.46, 9.76], [12.1, 8.66, 1.34], [10.13, 1.19, 8.57], [6.51, 13.94, 0.91], [0.85, 10.26, 1.99], [8.51, 5.5, 3.42], [5.17, 0.31, 9.75], [14.36, 1.96, 13.47], [0.65, 12.14, 5.54], [9.71, 3.38, 12.09], [11.19, 2.52, 1.78], [14.01, 7.95, 12.7], [1.75, 3.01, 5.56], [2.25, 13.03, 0.23], [13.42, 9.87, 10.87], [12.73, 4.65, 3.86], [6.26, 10.53, 14.26], [6.8, 9.44, 6.23], [14.39, 4.72, 7.7], [6.52, 13.07, 13.24], [2.63, 4.47, 9.87], [8.03, 5.62, 13.66], [13.2, 7.0, 8.63], [5.74, 9.61, 3.54], [6.41, 3.68, 4.06], [11.32, 10.85, 12.87], [9.64, 2.21, 4.63], [14.15, 8.69, 6.01], [8.42, 13.41, 6.25], [8.18, 11.1, 2.78], [12.87, 4.35, 14.02], [11.38, 7.14, 4.43], [0.89, 10.28, 7.62]]}}, "density": {"method": "The volume that VASP's r²SCAN+rVV10 gave after the learned potential's quench.", "known_error": "It was about 4% under the measured density in 32 chalcogenide glasses and films.", "g_per_cm3": 5.25}, "thermal_conductivity": {"method": "Calculated by the harmonic theory of Allen and Feldman, in r²SCAN+rVV10 without spin, by our plane-wave PAW DFT code. That relaxed the cell's atoms again at its volume, to 0.003 eV/Å, and found its force constants by perturbation theory, at 300 eV and Γ. They were interpolated to 4×4×4 wavevectors. The long-ranged forces of the Born charges are left out in this cell, where the filled and empty levels at that k-point, which may be a defect's, lie within 0.5 eV, and the levels there are smeared by 0.05 eV. A mode's diffusivity sums its couplings to the others by the heat flux, and we gave that sum's delta function a Gaussian's standard deviation of 0.28 meV, which is four spacings of the lower half of the modes. The modes have Bose–Einstein statistics, and the structure is frozen at every temperature. Anharmonicity, the long free paths of sound waves, any electrons' heat and a film's interfaces are left out.", "known_error": "It usually reads low, and it failed its check on changes. For about 35 chalcogenide glasses and films at room temperature, it gave a median of about 0.75 of the measured value, and 0.6 to 1.15 for eight in ten. Most bulk selenides read about 0.7, as did Ge₂Sb₂Te₅, the best-measured film, while one laboratory's films and two Te-rich glasses mostly read high. It followed the changes among bulk Ge–Ga–Se glasses, but among like tellurides it did worse than assuming none. Other temperatures are unchecked, and many such glasses soften or crystallise below 600 K.", "at_300_k_w_per_m_k": 0.129, "along_x_y_and_z_at_300_k_w_per_m_k": [0.119, 0.134, 0.135], "by_temperature_w_per_m_k": {"100 K": 0.122, "150 K": 0.126, "200 K": 0.128, "250 K": 0.129, "300 K": 0.129, "400 K": 0.13, "500 K": 0.13, "600 K": 0.13}}, "run_times": ["r²SCAN+rVV10 relaxation, perturbation theory and Allen–Feldman sums in our DFT code (100 atoms): 3,249 s on 16 vCPUs (AMD EPYC)."]}